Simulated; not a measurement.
{"title": "Au dissolved in ZrC", "series": ["Au in conducting carbides, between the sites", "Au in conducting carbides, on a metal's site", "Au in conducting carbides, on a non-metal's site", "Guests in ZrC, between the sites", "Guests in ZrC, on the C site", "Guests in ZrC, on the Zr site"], "method": "Plane-wave PAW DFT in our DFT code, in a neutral periodic cell of the ideal crystal, of fixed size, at 0 K, with no zero-point energy or spin–orbit coupling. The learned potentials PET-MAD-S 1.6 and PET-OMat-S 1.0 proposed starting structures, and give none of the values. r²SCAN relaxed them with quicker settings: a 2×2×2 k-mesh, a smearing of 0.2 eV, coarser grids, larger cores for a host's late metals, and plane waves that fade out around 390 eV. r²SCAN's energies are single points at those structures, on a 5×5×5 mesh (interpolated from a coarser one) with that cutoff at 450 eV and a search for lower electronic and magnetic states, and are extrapolated from a smearing of 0.1 eV to none. PBEsol, RPBE and optB86b-vdW gave single points on the coarse mesh, with spin only where r²SCAN has moments and with those structures stretched to each one's own lattice, and take r²SCAN's correction for the mesh.", "definitions": "A solution energy is that of putting one guest atom in the crystal, and is positive where that costs energy. The guest comes from face-centred cubic Au. A removed host atom goes to a reservoir at either of two limits. Each is where the host meets that pure element (hexagonal close-packed Zr; diamond) or, if that comes first, where the other element's vacancies cost nothing. Each method has its own limits, which are named as in r²SCAN. These are outer bounds, which ignore antisites, the host's other compounds and any that the guest would form. A relaxation volume is by how much the defect would swell a free crystal, from the cell's pressure. The strain energy is roughly what that swelling would take off the solution energy, and hasn't been taken off. A route's highest saddle includes the making of any vacancy, and so is its activation energy in equilibrium, along its easiest direction. Routes and sites that aren't listed aren't compared, and may be lower.", "known_errors": "These solution energies haven't been checked against measurements. Interstitials' barriers in compounds haven't been checked against measurements. In compounds, activation energies were on average 51% off the measured ones, and 9 of 10 were too high. That misses our mark for the values. In tests, a final mesh 1.6 times as dense moved 9 solution energies by 0.03 eV on average (0.9% of their size, and 0.06 eV at most). Cells of twice the size moved 15 solution energies by 0.05 eV on average (1.4% of their size, and 0.19 eV at most). VASP in our DFT code's place moved 9 solution energies by 0.01 eV on average (0.3% of their size, and 0.03 eV at most).", "doubts": ["Some of these results are doubtful; see the notes after them."], "host": {"name": "ZrC", "structure": "rock salt", "space_group": "Fm-3m (225)", "r²SCAN lattice constants, Å": [4.712, 4.712, 4.712], "r²SCAN bulk modulus, GPa": 230, "supercell": "128 sites, at least 13.33 Å from their images", "formation energy, eV per atom": {"r²SCAN": -1.06, "PBEsol": -0.93, "RPBE": -0.92, "optB86b-vdW": -0.99}, "r²SCAN mean Bader charges, e": {"Zr": 2.0, "C": -2.0}, "r²SCAN chemical potentials, in eV from the pure elements'": {"Zr-rich (where C vacancies cost nothing)": {"Zr": -0.98, "C": -1.14}, "C-rich": {"Zr": -2.13, "C": 0.0}}}, "sites": {"on the Zr site": {"solution energy, eV": {"against pure Zr": {"r²SCAN": 7.14, "PBEsol": 6.88, "RPBE": 6.79, "optB86b-vdW": 6.9}, "Zr-rich (where C vacancies cost nothing)": {"r²SCAN": 6.16, "PBEsol": 5.98, "RPBE": 5.82, "optB86b-vdW": 6.1}, "C-rich": {"r²SCAN": 5.01, "PBEsol": 5.01, "RPBE": 4.94, "optB86b-vdW": 4.92}}, "agreement": "r²SCAN, PBEsol, RPBE and optB86b-vdW put its value against pure Zr from 6.79 to 7.14 eV, a spread of 5% of r²SCAN's value.", "in r²SCAN": {"guest's nearest atoms' distances, Å": {"C": [2.38, 2.38, 2.38, 2.38, 2.38, 2.38]}, "guest's Bader charge, e": 0.29, "guest's Bader volume, Å³": 16.9, "guest's moment, μB": 0.0, "relaxation volume, Å³": -1.9, "those distances in the perfect crystal, Å": {"C": [2.36, 2.36, 2.36, 2.36, 2.36, 2.36]}, "guest's distance from the site, Å": 0.0, "largest move of a host atom, Å": 0.03, "strain energy of the fixed cell, eV": 0.0, "atoms around the guest (x y z from it, Å)": "C -2.38 0.00 0.00; C 0.00 -2.38 0.00; C 0.00 0.00 2.38; C 0.00 0.00 -2.38; C 2.38 0.00 0.00; C 0.00 2.38 0.00; Zr -2.35 -2.35 0.00; Zr -2.35 2.35 0.00; Zr -2.35 0.00 2.35; Zr 0.00 2.35 -2.35; Zr 0.00 2.35 2.35; Zr -2.35 0.00 -2.35; Zr 2.35 -2.35 0.00; Zr 0.00 -2.35 -2.35; Zr 0.00 -2.35 2.35; Zr 2.35 0.00 2.35; Zr 2.35 0.00 -2.35; Zr 2.35 2.35 0.00"}}, "on the C site": {"solution energy, eV": {"against pure C": {"r²SCAN": 3.69, "PBEsol": 3.72, "RPBE": 3.63, "optB86b-vdW": 3.74}, "Zr-rich (where C vacancies cost nothing)": {"r²SCAN": 2.55, "PBEsol": 2.76, "RPBE": 2.75, "optB86b-vdW": 2.56}, "C-rich": {"r²SCAN": 3.69, "PBEsol": 3.72, "RPBE": 3.63, "optB86b-vdW": 3.74}}, "agreement": "r²SCAN, PBEsol, RPBE and optB86b-vdW put its value against pure C from 3.63 to 3.74 eV, a spread of 3% of r²SCAN's value.", "in r²SCAN": {"guest's nearest atoms' distances, Å": {"Zr": [2.6, 2.6, 2.6, 2.6, 2.6, 2.6], "C": [3.34, 3.34, 3.34, 3.34, 3.34, 3.34, 3.34, 3.34, 3.34, 3.34, 3.34, 3.34]}, "guest's Bader charge, e": -1.09, "guest's Bader volume, Å³": 21.0, "guest's moment, μB": 0.0, "relaxation volume, Å³": 17.7, "those distances in the perfect crystal, Å": {"Zr": [2.36, 2.36, 2.36, 2.36, 2.36, 2.36]}, "guest's distance from the site, Å": 0.0, "largest move of a host atom, Å": 0.25, "strain energy of the fixed cell, eV": 0.13, "atoms around the guest (x y z from it, Å)": "Zr -2.60 0.00 0.00; Zr 0.00 2.60 0.00; Zr 0.00 0.00 -2.60; Zr 0.00 0.00 2.60; Zr 0.00 -2.60 0.00; Zr 2.60 0.00 0.00; C -2.36 0.00 -2.36; C -2.36 -2.36 0.00; C 0.00 2.36 2.36; C 0.00 -2.36 -2.36; C 2.36 2.36 0.00; C 2.36 0.00 2.36; C -2.36 2.36 0.00; C -2.36 0.00 2.36; C 0.00 2.36 -2.36; C 2.37 0.00 -2.36; C 0.00 -2.36 2.36; C 2.37 -2.36 0.00"}}, "added, as an interstitial": {"solution energy, eV": {"r²SCAN": 6.5, "PBEsol": 6.81, "RPBE": 6.4, "optB86b-vdW": 6.68}, "agreement": "r²SCAN, PBEsol, RPBE and optB86b-vdW put it from 6.40 to 6.81 eV, a spread of 6% of r²SCAN's value.", "in r²SCAN": {"form": "The guest is on a site of C, 0.12 Å from its centre. Empty or shared site: C (3.2 Å from the guest). An atom of C (2.7 Å from the guest) lies off the sites, 1.26 Å from an atom of C. An atom of C (3.6 Å from the guest) lies off the sites, 1.26 Å from an atom of C.", "guest's nearest atoms' distances, Å": {"Zr": [2.6, 2.6, 2.6, 2.62, 2.65, 2.67], "C": [2.67, 3.28, 3.29, 3.3, 3.31, 3.35]}, "guest's Bader charge, e": -1.03, "guest's Bader volume, Å³": 20.7, "guest's moment, μB": 0.0, "relaxation volume, Å³": 28.7, "atoms around the guest (x y z from it, Å)": "Zr 2.59 0.00 0.14; Zr -0.10 2.60 0.09; Zr -0.10 -2.60 0.09; Zr -0.43 -0.01 -2.59; Zr -0.09 0.00 2.64; Zr -2.67 0.00 0.09; C 1.58 0.01 -2.16; C 2.29 2.36 0.08; C 2.29 -2.36 0.08; C -0.13 -2.38 -2.28; C -0.13 2.39 -2.29; C 2.30 0.00 2.43; C -0.08 2.36 2.44; C -0.08 -2.37 2.44; C -2.45 -2.37 0.09; C -2.45 2.37 0.09; C -2.59 0.00 -2.26; C -2.43 0.00 2.44", "strain energy of the fixed cell, eV": 0.35}}}, "compared": {"Zr-rich (where C vacancies cost nothing)": {"lowest of these sites": {"r²SCAN": "C site", "PBEsol": "C site", "RPBE": "C site", "optB86b-vdW": "C site"}, "each route's highest saddle over the guest on its lowest site, or in a pair with a vacancy where that lies lower, eV": {"as an interstitial": {"r²SCAN": 7.31, "PBEsol": 7.27, "RPBE": 6.97, "optB86b-vdW": 7.44}, "by Zr vacancies": {"r²SCAN": 12.57, "PBEsol": 11.93, "RPBE": 10.99, "optB86b-vdW": 12.74}, "by C vacancies": {"r²SCAN": 3.56, "PBEsol": 3.38, "RPBE": 3.25, "optB86b-vdW": 3.49}}, "such a pair's depth under the lowest site, with its vacancy paid for and with no clusters, eV": {"on C sites": {"r²SCAN": 0.13, "PBEsol": 0.16, "RPBE": 0.14, "optB86b-vdW": 0.14}}, "lowest of these routes": {"r²SCAN": "by C vacancies", "PBEsol": "by C vacancies", "RPBE": "by C vacancies", "optB86b-vdW": "by C vacancies"}}, "C-rich": {"lowest of these sites": {"r²SCAN": "C site", "PBEsol": "C site", "RPBE": "C site", "optB86b-vdW": "C site"}, "each route's highest saddle over the guest on its lowest site, eV": {"as an interstitial": {"r²SCAN": 6.03, "PBEsol": 6.15, "RPBE": 5.95, "optB86b-vdW": 6.12}, "by Zr vacancies": {"r²SCAN": 9.01, "PBEsol": 8.87, "RPBE": 8.23, "optB86b-vdW": 9.03}, "by C vacancies": {"r²SCAN": 4.57, "PBEsol": 4.19, "RPBE": 3.99, "optB86b-vdW": 4.54}}, "lowest of these routes": {"r²SCAN": "by C vacancies", "PBEsol": "by C vacancies", "RPBE": "by C vacancies", "optB86b-vdW": "by C vacancies"}}}, "notes_on_the_results": {"doubts": ["The route by Zr vacancies has doubts, which its own record lists.", "The route by C vacancies has doubts, which its own record lists."]}, "run_times": ["r²SCAN relaxation of the perfect supercell, in our DFT code (128 atoms): 56 s on 16 vCPUs (AMD EPYC).", "r²SCAN single points at the full cutoff, on the fine mesh with a search for lower electronic states, and on the coarse mesh, in our DFT code (128 atoms): 455 s on 16 vCPUs (AMD EPYC).", "single points in PBEsol, RPBE, optB86b-vdW, in our DFT code (128 atoms): 121 s on 8 vCPUs (AMD EPYC).", "relaxations of a reference crystal or molecule in each functional, in our DFT code, 8 runs (1 to 8 atoms): 5 to 15 s each on 8 vCPUs (AMD EPYC, Intel Xeon).", "a search for single sites' forms with the learned potential PET-OMat-S 1.0, which only proposes structures, 2 runs (128 atoms): 64 to 99 s each on 4 vCPUs (AMD EPYC).", "r²SCAN relaxations of one site, in our DFT code, 2 runs (128 atoms): 72 to 142 s each on 8 vCPUs (AMD EPYC 9755).", "r²SCAN single points at the full cutoff, on the fine mesh with a search for lower electronic states, and on the coarse mesh, in our DFT code, 5 runs (128 to 129 atoms): 28 to 41 s each on one H100.", "single points in PBEsol, RPBE, optB86b-vdW, in our DFT code, 3 runs (128 to 129 atoms): 10 to 19 s each on one H100.", "a search for forms and paths with the learned potential PET-OMat-S 1.0, which only proposes structures, 2 runs (129 atoms): 1,648 to 2,037 s each on 8 vCPUs (AMD EPYC, Intel Xeon).", "a stretch of the search for the lowest path, which is many r²SCAN relaxations and elastic bands, in our DFT code (129 atoms): 107 s on one H100."]}